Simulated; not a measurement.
{"formula": "PuBr3", "space_group": "C2/m", "property": "band gap", "method": {"name": "HSE06, without phonons or spin–orbit coupling", "program": "dft", "known_error": "We have no test on such magnets, and in our tests on four magnetic dioxides of actinides HSE06 missed the measured gap by 0.3 eV on average."}, "notes": ["HSE06 with spin–orbit coupling isn't set up here for magnets.", "Spin–orbit coupling, which is left out, splits a partly filled f shell, and may change this gap markedly.", "Coordinates of k are in the reciprocal axes of the conventional cell.", "The remaining notes are on the crystal's structure and ground state.", "A partly filled 5f shell has several states in r²SCAN, and a calculation can end in one that is up to 0.1 eV per atom above the lowest, with another gap and another ranking of the magnetic orders.", "r²SCAN puts the filled 5f levels of plutonium too high and the empty ones too low, so the real gap may be much wider than r²SCAN's, as it was by 1.5 to 2 eV in our tests of three dioxides.", "The ground state's two gaps alone don't show whether spin–orbit coupling has inverted the bands.", "r²SCAN+rVV10 can choose the wrong magnetic order, or give one to a crystal that really has none."], "caution": "The crystal's structure or ground state is in some doubt; see the notes after the results.", "values": {"band_gap_eV": 2.84, "gap_type": "direct", "valence_top_at": "zone-boundary point k = (1, 0, 0)", "conduction_bottom_at": "zone-boundary point k = (1, 0, 0)", "least_direct_gap_eV": 2.84, "band_gap_with_spin_orbit_eV": null}, "structure": {"cell": {"a": 12.681, "b": 4.083, "c": 9.132, "beta": 90.47}, "sites": [["Pu", "4i", 0.2405, 0, 0.2483], ["Br", "4i", 0.1454, 0, 0.5661], ["Br", "4i", 0.1461, 0, 0.9335], ["Br", "4i", 0.4211, 0, 0.7497]], "relaxed_in": "r²SCAN+rVV10", "starting_structure": "a calculated one from the Materials Project"}, "ground_state": {"method": "r²SCAN+rVV10", "program": "dft", "energy_above_hull_meV_per_atom": 0, "band_gap_eV": 0.6, "band_gap_with_spin_orbit_eV": 0.55, "magnetic_order": "ferromagnetic", "kind_of_order_is_decided_in_this_method": false}, "notes_on_the_results": {"notes": ["Both edges belong to the majority spin.", "The valence bands are as high at Γ, to within 0.01 eV.", "The remaining notes are on the crystal's structure and ground state.", "The ground state's moments on plutonium are the spins alone, without the orbital moments that spin–orbit coupling brings. The real moments on plutonium, and their order, may be quite different, or they may vanish.", "The magnetic order is undecided, since the lowest states are too close to rank with confidence.", "The gap depends on the order: in r²SCAN+rVV10 and on the same k-points, another state, with opposed spins and no net moment, has a gap that is 0.05 eV wider."]}, "run_times": {"this_property": ["HSE06 single point with band energies, 2 runs (8 atoms, 30 k-points, bands at 6 k-points, spin-polarised): 3.5 to 4.1 min each on 16 vCPUs (AMD EPYC).", "PBEsol+U single point, 2 runs (8 atoms, 12 k-points, spin-polarised): 5 to 12 s each on 4 vCPUs (AMD EPYC).", "PBEsol+U search for the lowest filling of the orbitals (8 atoms, 12 k-points, spin-polarised, light settings): 84 s on 4 vCPUs (AMD EPYC).", "Together these used 2.1 vCPU-hours."]}}